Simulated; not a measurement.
{"formula": "CrAu14Al", "space_group": "Amm2", "property": "plasma frequency and Fermi velocity", "method": {"name": "r²SCAN", "program": "The DFT code and BoltzTraP2 26.3.1", "known_error": "In our tests on 28 metals, its plasma frequencies missed the measured ones by 13% in the median and were mostly too high, most of all in the magnets Fe and FeSn, at 1.7 and 2.6 times the measured."}, "notes": ["BoltzTraP2 interpolated the bands from 6400 irreducible k-points. The sums over the Fermi surface are at 300 K, without spin–orbit coupling. The plasma frequency is Drude's, unscreened. All electrons are taken to have one mean free path λ, which isn't calculated. Correlations that make electrons heavier are left out.", "These are the figures of the magnetic order that is given, and can change much with that order.", "The remaining notes are on the crystal's structure and ground state.", "r²SCAN puts the magnetic metals Cr, Fe and Co too low in energy beside many of their compounds, so one that has been made can seem unstable, most of all where that element is among its competing phases.", "r²SCAN can give a metal moments that are too large, or that the real one lacks, and can choose the wrong order."], "caution": "The crystal's structure or ground state is in some doubt; see the notes after the results.", "structure": {"cell": {"a": 8.79, "b": 7.163, "c": 8.827}, "sites": [["Cr", "2a", 0, 0, 0], ["Au", "2b", 0.5, 0, 0.0218], ["Au", "2b", 0.5, 0, 0.5508], ["Au", "4c", 0.2376, 0, 0.2304], ["Au", "4c", 0.2645, 0, 0.7809], ["Au", "4d", 0, 0.2801, 0.2346], ["Au", "4e", 0.5, 0.2245, 0.2871], ["Au", "8f", 0.2295, 0.219, 0.5028], ["Al", "2a", 0, 0, 0.4417]], "relaxed_in": "r²SCAN", "starting_structure": "a calculated one from the Alexandria database"}, "values": {"plasma_frequency_eV": 5.32, "rms_fermi_velocity_1e5_m_per_s": 7.94, "resistivity_times_mean_free_path_1e-16_ohm_m2": 14.9, "lowest_plasma_frequency_eV": 5.18, "highest_plasma_frequency_eV": 5.42, "resistivity_times_mean_free_path_along_best_axis_1e-16_ohm_m2": 14.5, "resistivity_times_mean_free_path_along_worst_axis_1e-16_ohm_m2": 15.5, "spin_polarisation_of_current_percent": -8}, "ground_state": {"method": "r²SCAN", "program": "dft", "energy_above_hull_meV_per_atom": 29, "magnetic_order": "ferromagnetic", "kind_of_order_is_decided_in_this_method": false}, "notes_on_the_results": {"notes": ["The plasma frequency is 5.42 eV along c, 5.36 along b and 5.18 along a, with a root mean square of 5.32.", "The resistivity times λ is 14.5 × 10⁻¹⁶ Ω m² along b, 14.8 along c and 15.5 along a, with a harmonic mean of 14.9.", "The mean plasma frequency is 3.60 eV for the majority spin and 3.92 eV for the minority spin, which add in squares. In these sums the two spins have 0.15 and 0.15 states per eV and atom, with root-mean-square velocities of 7.62 and 8.25 × 10⁵ m/s. With one relaxation time, the current's spin polarisation is 8%, in favour of the minority spin.", "The remaining notes are on the crystal's structure and ground state.", "The crystal's relaxation moved far from the starting structure.", "Started from a learned potential's guess instead, DFT relaxes the crystal into another form, with space group P4/mmm and 17.22 Å³ per atom, which is 6 meV per atom lower, and which the energy above the hull doesn't count."]}, "run_times": {"this_property": ["r²SCAN single point with band energies, 50 runs (16 atoms, 864 k-points, spin-polarised): from 56 s (bands at 55 k-points) to 8.3 min (bands at 279 k-points) on 16 vCPUs, summing to 3.5 h.", "BoltzTraP2, band interpolation and Boltzmann transport, 5 runs (16 atoms, 15 bands): from 9 s (55 irreducible k-points) to 42 s (2,329 irreducible k-points) on 4 vCPUs (AMD EPYC), summing to 93 s.", "BoltzTraP2, band interpolation and Boltzmann transport (16 atoms, 15 bands, 6,400 irreducible k-points): 2.4 min on 32 vCPUs (AMD EPYC).", "Together these used 58 vCPU-hours."]}}